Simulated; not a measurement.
{"formula": "Sr5Si3", "space_group": "I4/mcm", "property": "Bader charges", "method": {"name": "r²SCAN, with Bader's analysis of the density", "program": "our DFT code", "known_error": "In our tests on over 100 crystals, our DFT code's and VASP's mean charges of an element differed by 0.01 e in the median, and by about 0.3 e at most, in perchlorates, where our DFT code's match a calculation with all the electrons."}, "notes": ["Sites are numbered by element in the order of the structure's list, and are given only where an element's atoms differ by 0.05 e or more.", "A Bader charge is not an oxidation state: in a salt it's usually smaller, and in an alloy it also counts how the atoms share the space.", "Our own script averages the atoms' charges, and gives any maximum of the density on a bond between two like atoms of a non-metal or metalloid to those atoms.", "Electrons between the atoms, as in an electride, count as an atom's unless the density has a maximum there."], "values": {"mean_charges_e": {"Sr": 1.27, "Si": -2.11}, "charges_of_unlike_sites_e": {"Si1": -2.58, "Si2": -1.87}, "mean_basin_volumes_Å3": {"Sr": 23.4, "Si": 47.2}}, "structure": {"cell": {"a": 8.094, "c": 15.784}, "sites": [["Sr", "4c", 0, 0, 0], ["Sr", "16l", 0.1809, 0.6809, 0.1399], ["Si", "4a", 0, 0, 0.25], ["Si", "8h", 0.3927, 0.8927, 0]], "relaxed_in": "r²SCAN", "starting_structure": "a measured one from the Crystallography Open Database"}, "ground_state": {"method": "r²SCAN", "program": "our DFT code", "energy_above_hull_meV_per_atom": 2, "magnetic_order": "none"}, "run_times": {"this_property": ["Our DFT code, r²SCAN single point with Bader charges (16 atoms, 200 k-points): 12 s on 16 vCPUs (Intel Xeon)."]}}